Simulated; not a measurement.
{"formula": "Nd(IO3)3", "space_group": "P2_1/c", "property": "point defect", "of": {"defect": "O vacancy", "site": ["O", "4e", 0.3338, 0.5892, 0.8829]}, "method": {"name": "DD-RSH-CAM supercell at one k-point, with the atoms held where r²SCAN left them after a search in PBEsol, and corrected for its size", "program": "VASP 6.6.1, with our DFT code for the band gap and the permittivities, and pydefect 0.10.1 for the correction", "known_error": "Seven anion vacancies' levels were 0.2 eV from measured ones on average."}, "notes": ["A charge more negative than −2 would be unusual for this defect, and isn't counted.", "Only the nearest neighbours are listed, so longer bonds may be left out.", "The remaining notes are on the crystal's structure and ground state.", "Nd is calculated as trivalent, with its 4f electrons held in the core, so their moment and levels are left out. Its PAW file is pslibrary's, regenerated with an added f projector that was set by agreement with VASP.", "The gap in r²SCAN is usually too narrow, but the 4f levels that are left out, above all Pr's and Tb's, can really lie inside a wide gap, and make the real one narrower still.", "The ground state's values with spin–orbit coupling are our DFT code's without it, plus the changes that VASP finds in r²SCAN, since our DFT code can't add it with our PAW files that hold 4f electrons in the core."], "caution": "Some of these results are doubtful; see the notes after them.", "structure": {"cell": {"a": 8.866, "b": 5.947, "c": 16.839, "beta": 114.56}, "sites": [["Nd", "4e", 0.1396, 0.2313, 0.0996], ["I", "4e", 0.0703, 0.1863, 0.3507], ["I", "4e", 0.3591, 0.6393, 0.5225], ["I", "4e", 0.4168, 0.5916, 0.801], ["O", "4e", 0.0609, 0.0528, 0.703], ["O", "4e", 0.0931, 0.0894, 0.458], ["O", "4e", 0.0952, 0.609, 0.67], ["O", "4e", 0.1349, 0.5975, 0.4911], ["O", "4e", 0.3338, 0.5892, 0.8829], ["O", "4e", 0.3428, 0.1834, 0.2548], ["O", "4e", 0.3595, 0.0859, 0.9471], ["O", "4e", 0.3702, 0.5003, 0.1329], ["O", "4e", 0.4028, 0.0304, 0.1194]], "relaxed_in": "r²SCAN", "starting_structure": "a calculated one from the Materials Project"}, "values": {"host_band_gap_eV": 6.31, "stable_charges": null, "transition_levels": [{"charges": "+2/+1", "above_valence_band_eV": 2.46, "below_conduction_band_eV": 3.85}, {"charges": "+1/0", "above_valence_band_eV": 2.51, "below_conduction_band_eV": 3.8}, {"charges": "0/-2", "above_valence_band_eV": null, "below_conduction_band_eV": null}]}, "ground_state": {"method": "r²SCAN", "program": "our DFT code", "energy_above_hull_meV_per_atom": 0, "magnetic_order_without_4f_moments": "none"}, "notes_on_the_results": {"notes": ["Charges from +2 to −4 were calculated, in a supercell of 104 atoms whose images lie 10.7 Å apart. There, at one mean-value k-point, away from Γ, VASP relaxed 17 defect structures with PBEsol, and then, with r²SCAN, the best at each charge that the defect held. A relaxation stops, often at its first step in the second functional, once it is predicted to gain under 4 meV more in the first or 8 meV in the second, and that gain is counted. One that runs out of steps may have up to 50 meV left. The size correction (after Kumagai and Oba) uses a static permittivity of 8.8 to 15.2 by axis. Of three sites it is on the one that is lowest at a charge of +2, by 0.13 and 0.23 eV in PBEsol. Its other charges were started only there, and on another site its levels may differ. Of the nine sites that O has, only three were calculated.", "VASP then ran DD-RSH-CAM on seven of the defect's structures and on the perfect cell, with the atoms held. Those are the states that were stable in r²SCAN or might become so, and the hybrid hasn't tested any other charge. The valence-band top is the perfect cell's highest level, moved by r²SCAN's step from its k-point to the true top, and the gap of 6.3 eV is DD-RSH-CAM's by our DFT code. These values leave out spin–orbit coupling, which narrows the ground state's gap by 0.09 eV. The 4f electrons of Nd are held in the core, so any band edge, level or trapping that they would bring is left out. DD-RSH-CAM's share of exact exchange falls from 100% at short range to 25% at long range, which is the inverse of the crystal's electronic permittivity, and is half way between at 0.4 Å.", "The study in r²SCAN has these doubts. At a charge of −2, but for the move of the conduction-band bottom to HSE06's, electrons are bound hardly more deeply than in the perfect crystal, if at all, and may lie on the host. So that charge isn't counted. At a charge of −4, but for the move of the conduction-band bottom to HSE06's, electrons are bound hardly more deeply than in the perfect crystal, if at all, and may lie on the host. So that charge isn't counted. Whether a charge more negative than 0 is stable isn't known, since that turns on an energy that this method can't give. The hybrid ran only on its structures, so a level beside a charge of −2 and −4 isn't settled here either.", "As the Fermi level rises through the gap, the defect's charge seems to go from +2 to +1, then 0, then −2, then −4. (+2/+1) lies 2.46 eV above the valence-band top and 3.85 eV below the conduction-band bottom. (+1/0) lies 2.51 eV above the valence-band top and 3.80 eV below the conduction-band bottom. (0/−2) isn't settled, and came out 4.64 eV above the valence-band top and 1.67 eV below the conduction-band bottom. It takes more than one electron at once (negative U), and there the charge −1 lies 0.51 eV higher. (−2/−4) isn't settled, and came out 4.92 eV above the valence-band top and 1.38 eV below the conduction-band bottom. It takes more than one electron at once (negative U), and there the charge −3 lies 0.27 eV higher.", "Counting from the valence-band top, the study from r²SCAN's energies, in HSE06's gap of 4.9 eV, has (+2/+1) at 1.77 eV; (+1/0) at 1.81 eV; (0/−2) at 3.69 eV; (−2/−4) at 3.89 eV. That puts (+2/+1) 3.14 eV, (+1/0) 3.10 eV, (0/−2) 1.21 eV and (−2/−4) 1.02 eV below HSE06's conduction-band bottom. Not all of that study's levels are settled.", "At a charge of +2, its nearest I (at first 1.81 Å away) moves about 0.9 Å outwards. At a charge of +1, with one unpaired electron and 70% of the atoms' spin on one I and one O, its nearest I (at first 1.81 Å away) moves about 0.35 Å outwards. At a charge of 0, its nearest I (at first 1.81 Å away) moves about 0.1 Å inwards. At a charge of −2, one O atom nearby moves 1.0 Å, and then has 1 I at 1.94 Å and 1 Nd at 2.28 Å, while one other O atom moves 0.5 Å away from the site. At a charge of −4, its nearest I (at first 1.81 Å away) moves about 0.1 Å inwards.", "At a charge of −4, DD-RSH-CAM leaves a force of 1.9 eV/Å, net of any in the perfect cell, on an atom, so that state might gain up to some tenths of an eV by relaxing.", "At a charge of −4 the defect has more electrons than its kind usually holds. The extra electrons may be trapped on the host's atoms beside it, and no run shows whether they would be lower if trapped far away.", "The charge +1 is stable by only 0.02 eV, which is within this method's error, so it may not be stable at all. In our tests on nine oxides of Zn, Cd or main-group metals, DD-RSH-CAM's gap was always wider than the measured one, by 0.7 eV on average. So this gap may be too wide, and levels may lie nearer one edge or both than is given."]}, "run_times": {"this_property": ["Our DFT code, r²SCAN DFPT permittivity and Born charges with their ground state (52 atoms, 12 k-points, 48-point k-mesh for the field's response in a reduced basis): 26 min on 16 vCPUs (Intel Xeon).", "Our DFT code, RPA@r²SCAN dielectric matrix at one q-point with its ground state (52 atoms, 2 k-points, 3,368 empty bands, 100 eV screening cutoff): 7.7 min on 16 vCPUs (Intel Xeon).", "Our DFT code, DD-RSH-CAM single point (52 atoms, 8 k-points): 5.5 min on 32 vCPUs (Intel Xeon).", "Our DFT code, DD-RSH-CAM's screened stand-in single point with band energies (52 atoms, 8 k-points, bands at 2 k-points): 6.6 min on 32 vCPUs (Intel Xeon).", "Our DFT code, r²SCAN single point (52 atoms, 12 k-points): 10 s on 16 vCPUs (AMD EPYC).", "Our DFT code, HSE06 single point with band energies (52 atoms, 8 k-points, bands at 2 k-points): 5.0 min on 32 vCPUs (Intel Xeon).", "Our DFT code, r²SCAN single point with band energies (52 atoms, 30 k-points, bands at 4 k-points): 18 s on 16 vCPUs (Intel Xeon).", "Our DFT code, r²SCAN DFPT Γ-point phonons, permittivity and Born charges with their ground state (52 atoms, 12 k-points, 48-point k-mesh for the field's response in a reduced basis): 86 min on 16 vCPUs (AMD EPYC).", "pydefect, finite-size charge corrections, 26 runs: 2 to 4 s each on 4 vCPUs, summing to 67 s.", "Its runs, timed or not, include those on the perfect crystal, and the semilocal search for the defect's structures."]}}